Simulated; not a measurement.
{"formula": "Ca2Cu2Sn3", "space_group": "Cmcm", "property": "electric field gradients and quadrupole couplings", "method": {"name": "r²SCAN", "program": "dft", "known_error": "In our tests on 74 crystals, 83 quadrupole couplings of various elements lay typically 10% from the measured ones, and within 25% four times in five, though small ones can be far off."}, "notes": ["The gradients are for atoms at rest. Vzz is the tensor's principal value of largest size. A coupling is the size of eQVzz/h, for the isotope's tabulated quadrupole moment Q (Stone, IAEA, INDC(NDS)-0833, 2021). A site's number counts its element's sites in the structure's order.", "Spin–orbit coupling is left out, which can move the gradients at and beside Sn. In our tests it moved some heavy elements' by next to nothing, and Bi's in Bi₂Se₃ by over half."], "caution": "Some of these results are doubtful; see the notes after them.", "values": {"sites": {"Ca1": {"Vzz_1e21_V_per_m2": -1.31, "asymmetry": 0.57, "isotope": "43Ca", "quadrupole_coupling_size_MHz": 1.3, "highest_NQR_line_MHz": 0.268}, "Ca2": {"Vzz_1e21_V_per_m2": 1.27, "asymmetry": 0.52, "isotope": "43Ca", "quadrupole_coupling_size_MHz": 1.26, "highest_NQR_line_MHz": 0.262}, "Cu": {"Vzz_1e21_V_per_m2": -1.52, "asymmetry": 0.46, "Vzz_axis": "at 12° to its shortest bond (to Cu)", "isotope": "63Cu", "quadrupole_coupling_size_MHz": 8.08, "highest_NQR_line_MHz": 4.18}, "Sn1": {"Vzz_1e21_V_per_m2": -7.35, "asymmetry": 0.73}, "Sn2": {"Vzz_1e21_V_per_m2": -7.39, "asymmetry": 0.73}}}, "structure": {"cell": {"a": 4.581, "b": 19.59, "c": 7.199}, "sites": [["Ca", "4c", 0, 0.0483, 0.25], ["Ca", "4c", 0, 0.8378, 0.25], ["Cu", "8f", 0, 0.3036, 0.5677], ["Sn", "4c", 0, 0.2237, 0.25], ["Sn", "8f", 0, 0.43, 0.0548]], "relaxed_in": "r²SCAN", "starting_structure": "a calculated one from the Alexandria database"}, "ground_state": {"method": "r²SCAN", "program": "dft", "energy_above_hull_meV_per_atom": 42, "magnetic_order": "none"}, "notes_on_the_results": {"notes": ["At Cu, a coarser mesh of k-points changes the gradient by 8%.", "By Löwdin's projections, Cu's d orbitals hold 9.76 electrons, and dxy + dx²−y² − (dxz + dyz)/2 − dz² is +0.02, with z along the axis of Vzz. These counts move charge from anions to cations, so they compare only between sites with like neighbours, and to about 0.03 electron. A positive imbalance makes Vzz more positive, but uneven p orbitals, which aren't counted, often outweigh it.", "At Ca1, Ca2, Sn1 and Sn2, a coarser mesh of k-points may change the gradient by up to a quarter, or by 0.04 × 10²¹ V/m² where it is small."]}, "run_times": {"this_property": ["r²SCAN single point with electric field gradients, 2 runs (14 atoms): 16 s (360 k-points) and 25 s (756 k-points) on 16 vCPUs (AMD EPYC).", "r²SCAN single point (14 atoms, 360 k-points): 25 s on 16 vCPUs (AMD EPYC).", "Together these used 18 vCPU-minutes."]}}